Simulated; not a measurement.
{"formula": "C2Cl6", "space_group": "Pnma", "property": "spin–orbit splittings at the band edges", "method": {"name": "r²SCAN with spin–orbit coupling", "program": "dft", "known_error": "In our tests on 11 semiconductors with no atom heavier than tellurium, r²SCAN's split-off energies were typically 5% under the measured ones (in Carrier and Wei, arXiv:cond-mat/0403409), while its gaps are usually too narrow, and its spin splittings have had only one test against measurement (Sakano et al., arXiv:1205.3005)."}, "notes": ["The bands, and so the gap, were made self-consistent with spin–orbit coupling, with no atom moved.", "The crystal has an inversion, which with time reversal keeps every level twofold, so no band's spins are split.", "Coordinates of k are in the reciprocal axes of the conventional cell.", "The remaining notes are on the crystal's structure and ground state.", "In a crystal of molecules, the gap in r²SCAN+rVV10 was typically 35 to 45% narrower than by G₀W₀ in our tests."], "values": {"r²SCAN_gap_without_the_coupling_eV": 4.86, "r²SCAN_gap_with_the_coupling_eV": 4.86, "valence_top_at": "Γ", "conduction_bottom_at": "zone-boundary point k = (0.5, 0, 0)", "valence_spin_splitting_meV": 0, "valence_spin_splitting_coefficient_α_eV_Å": 0, "conduction_spin_splitting_meV": 0, "conduction_spin_splitting_coefficient_α_eV_Å": 0}, "structure": {"cell": {"a": 11.107, "b": 9.961, "c": 6.274}, "sites": [["C", "4c", 0.1091, 0.25, 0.2142], ["C", "4c", 0.1428, 0.25, 0.9693], ["Cl", "4c", 0.0086, 0.25, 0.8154], ["Cl", "4c", 0.2422, 0.25, 0.3688], ["Cl", "8d", 0.024, 0.1042, 0.2731], ["Cl", "8d", 0.2283, 0.1048, 0.9087]], "relaxed_in": "r²SCAN+rVV10", "starting_structure": "a measured one from the Crystallography Open Database"}, "ground_state": {"method": "r²SCAN+rVV10", "program": "dft", "energy_above_hull_meV_per_atom": 0, "magnetic_order": "none"}, "notes_on_the_results": {"notes": ["Without the coupling, neither edge is a threefold level that lies clear of the other bands, so no split-off energy is given."]}, "run_times": {"this_property": ["r²SCAN single point (32 atoms, 16 k-points): 18 s on 4 vCPUs (AMD EPYC).", "r²SCAN single point (32 atoms, 60 k-points): 13 s on 16 vCPUs (Intel Xeon).", "r²SCAN single point with band energies, 2 runs (32 atoms, 16 k-points): 9 s (bands at 16 k-points) and 35 s (bands at 54 k-points) on 16 vCPUs.", "r²SCAN+SOC single point with band energies (32 atoms, 16 k-points, with a search for the band edges over many further k-points): 24 s on 16 vCPUs (AMD EPYC).", "Together these used 23 vCPU-minutes."]}}